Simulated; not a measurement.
{"formula": "Lu2MgCrO6", "space_group": "P-1", "property": "electric field gradients and quadrupole couplings", "method": {"name": "r²SCAN+U (U = 1 eV on Cr)", "program": "dft", "known_error": "In our tests on 74 crystals, none a known magnet or with a U, 83 quadrupole couplings lay typically 10% from the measured ones, but small ones can be far off, and in four salts with nearly degenerate d orbitals Fe's Mössbauer splittings were mostly 1.6 to 3 times too large."}, "notes": ["The gradients are for atoms at rest. Vzz is the tensor's principal value of largest size. A coupling is the size of eQVzz/h, for the isotope's tabulated quadrupole moment Q (Stone, IAEA, INDC(NDS)-0833, 2021). A site's number counts its element's sites in the structure's order.", "Spin–orbit coupling is left out, which can move the gradients at and beside Lu. In our tests it moved some heavy elements' by next to nothing, and Bi's in Bi₂Se₃ by over half.", "The gradients are those of the magnetic state, whose order, uneven filling of the orbitals or slight distortion can give a site a gradient or an asymmetry that the structure's symmetry forbids. Where it makes a site's atoms differ, the largest is given. An NQR line leaves out the hyperfine field of that order, which would split it.", "The remaining notes are on the crystal's structure and ground state.", "r²SCAN+U can choose the wrong magnetic order, or give one to a crystal that really has none.", "With a U, an order of the d orbitals can distort a crystal far more than it really does."], "caution": "The crystal's structure or ground state is in some doubt; see the notes after the results.", "values": {"sites": {"Lu": {"Vzz_1e21_V_per_m2": -18.9, "asymmetry": 0.51, "isotope": "175Lu", "quadrupole_coupling_size_MHz": 1594, "highest_NQR_line_MHz": 332}, "Mg": {"Vzz_1e21_V_per_m2": 1.54, "asymmetry": 0.36, "Vzz_axis": "towards a neighbouring O", "isotope": "25Mg", "quadrupole_coupling_size_MHz": 7.4, "highest_NQR_line_MHz": 2.17}, "Cr": {"Vzz_1e21_V_per_m2": -9.46, "asymmetry": 0.11, "isotope": "53Cr", "quadrupole_coupling_size_MHz": 34.3, "highest_NQR_line_MHz": 17.2}, "O1": {"Vzz_1e21_V_per_m2": 2.93, "asymmetry": 0.68, "isotope": "17O", "quadrupole_coupling_size_MHz": 1.82, "highest_NQR_line_MHz": 0.506}, "O2": {"Vzz_1e21_V_per_m2": 2.56, "asymmetry": 0.38, "isotope": "17O", "quadrupole_coupling_size_MHz": 1.58, "highest_NQR_line_MHz": 0.462}, "O3": {"Vzz_1e21_V_per_m2": -4.03, "asymmetry": 0.6, "isotope": "17O", "quadrupole_coupling_size_MHz": 2.5, "highest_NQR_line_MHz": 0.705}}}, "structure": {"cell": {"a": 5.295, "b": 5.295, "c": 5.344, "alpha": 91.21, "beta": 119.16, "gamma": 118.74}, "sites": [["Lu", "2i", 0.4981, 0.7163, 0.2482], ["Mg", "1a", 0, 0, 0], ["Cr", "1g", 0, 0.5, 0.5], ["O", "2i", 0.1349, 0.3251, 0.8171], ["O", "2i", 0.1424, 0.3271, 0.3287], ["O", "2i", 0.4672, 0.856, 0.7373]], "relaxed_in": "r²SCAN+U (U = 1 eV on Cr)", "starting_structure": "a calculated one from the Alexandria database"}, "ground_state": {"method": "r²SCAN+U", "program": "dft", "energy_above_hull_meV_per_atom": 89, "magnetic_order": "antiferromagnetic", "kind_of_order_is_decided_in_this_method": false}, "notes_on_the_results": {"notes": ["The remaining notes are on the crystal's structure and ground state.", "The crystal's relaxation began in space group C2/m with 10 atoms in the primitive cell, and didn't keep that symmetry.", "The magnetic order is undecided, since the lowest states are too close to rank with confidence.", "The gap depends on the order: in r²SCAN+U and on the same k-points, another state, with a net moment of 2.0 μB per formula unit, has a gap that is 0.34 eV narrower.", "The electrons with a U may settle in several states, and this is the lowest that a search found in this cell.", "In our tests on oxides of tetravalent or pentavalent Cr, so narrow a gap in r²SCAN with a U was typically a quarter of HSE06's. So it may be several times too narrow, though the only one that we could set against measurement was too wide."]}, "run_times": {"this_property": ["r²SCAN+U single point with electric field gradients (20 atoms, 192 k-points, spin-polarised): 77 s on 16 vCPUs (Intel Xeon)."]}}